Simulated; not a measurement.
{"material": "amorphous Al₄₁Si₃₈Y₂₁ oxide", "family": "silicate, aluminate and oxynitride glasses", "design": {"Al": 41, "Mg": 0, "Sr": 0, "La": 0, "Y": 21, "Sc": 0, "Ta": 0, "Ti": 0, "nitrogen": 0}, "nominal_atomic_percent": {"Al": 15.24, "Si": 14.13, "Y": 7.81, "O": 62.83}, "method": "A learned potential (a NEP fitted to r²SCAN) cooled 16 melts of about 399 atoms from 3622 K at 7 K/ps in LAMMPS. Anions were kept from pairing in the melts, and any percentage of N in the name is of the anions. The densities and neighbours are the potential's, at 300 K, over the 16 that stayed amorphous. The mean coordination counts the anions around a cation, which lie within 2.4 Å of Al, 2.1 Å of Si and 3 Å of Y. The neighbours are counted in the same way. The rest are means over small cells, which the potential quenched faster. r²SCAN in the DFT code relaxed the atoms without spin, in a cell whose volume the potential had set, and HSE06 was run on the result. A gap lies between a cell's highest filled and lowest empty levels at Γ, so tail and defect states count. The formation energy is from the elements' crystals and O₂ and N₂ molecules, with no correction. The quench is many orders of magnitude faster than any real melt's, and the glass has no hydrogen or pores, so a deposited film may be denser or lighter. This composition may crystallise or unmix when it is really melted.", "check_against_measurements": {"summary": "This method's density was compared with 56 measurements on bulk silicate, aluminate and oxynitride glasses, of which 23 were new after the potential's last refit. It was 4% low on average and 11% low at worst, in the only glass with Ta, and a change between two glasses was off by 3.7% (root mean square). Only one glass had Ti, and every one with nitrogen also had Mg, Sr, Sc, Y or La. The number density is the same quantity over the known mean mass, so it has the same errors. No deposited film was compared, and nor was any gap, formation energy or coordination number.", "properties": {"density": {"bar": "met", "least_change_taken_as_resolved": "8%"}, "number density": {"bar": "met", "least_change_taken_as_resolved": "8%"}}}, "density_g_per_cm3": {"mean": 3.133, "standard_error": 0.01}, "atoms_per_nm3": {"mean": 75.272, "standard_error": 0.231}, "mean_coordination": {"mean": 4.643, "standard_error": 0.01}, "formation_energy_ev_per_atom": {"mean": -3.182, "standard_error": 0.006}, "r2scan_gap_ev": {"mean": 4.557, "standard_error": 0.114}, "hse06_gap_ev": {"mean": 5.652, "standard_error": 0.115}, "each_glass_density_g_per_cm3": [3.075, 3.174, 3.08, 3.088, 3.158, 3.099, 3.141, 3.125, 3.121, 3.147, 3.095, 3.143, 3.238, 3.154, 3.16, 3.129], "neighbours": {"Al": {"O": {"number": 4.226, "distance_angstrom": 1.796}}, "Si": {"O": {"number": 4.004, "distance_angstrom": 1.633}}, "Y": {"O": {"number": 6.616, "distance_angstrom": 2.386}}}, "small_cells": {"asked": 6, "relaxed": 6, "with_hse06": 6, "whose_relaxation_ended_early": 0, "with_crystalline_order": 0}, "run_times": ["a learned potential's quench at 7 K/ps in LAMMPS, 4 melts to a run, 4 runs (398 to 401 atoms): 4,666 to 4,752 s each on 4 vCPUs (AMD EPYC).", "a learned potential's quench of 6 small cells in LAMMPS (78 atoms): 250 s on 4 vCPUs (AMD EPYC).", "r²SCAN relaxation, 6 runs (78 atoms): 32 to 46 s each on 16 vCPUs (AMD EPYC, Intel Xeon).", "r²SCAN single point, 6 runs (78 atoms): 7 to 11 s each on 16 vCPUs (AMD EPYC).", "HSE06 single point, 6 runs (78 atoms): 10 to 34 s each on 16 vCPUs (AMD EPYC, Intel Xeon)."]}